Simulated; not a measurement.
{"material": "amorphous Sn₃₈In₃₅Ga₂₇ oxide", "nominal_atomic_percent": {"Ga": 10.04, "In": 13.01, "O": 62.83, "Sn": 14.13}, "how_its_cells_were_made": "The learned potential PET-MAD-S 1.6 cooled 6 melts of about 100 atoms (starting temperature 3600 to 4100 K) at 79 to 91 K/ps, with its pressure corrected to DFT's, to 45% of their starting temperature, and then to 300 K in a few ps. VASP, in r²SCAN+rVV10 without spin, then relaxed each glass's atoms and volume at 0 K. Springs kept the hot anions from pairing. So fast a quench leaves more disorder than a real glass has, and the composition may really crystallise or unmix.", "cell": "Number 3 of 6. One cell's values scatter about the glass's.", "atoms_in_the_cell": {"Ga": 10, "In": 12, "O": 61, "Sn": 14}, "structure": {"method": "A learned potential's quench, last relaxed in r²SCAN+rVV10 by our DFT code.", "cubic_cell_side_angstrom": 10.614, "positions_angstrom": {"Ga": [[7.5, 5.64, 5.07], [9.59, 2.56, 6.46], [0.25, 9.39, 7.63], [10.11, 8.17, 5.12], [3.1, 1.66, 1.96], [2.09, 5.99, 4.13], [8.29, 9.63, 2.93], [9.57, 4.81, 10.29], [5.51, 10.12, 4.82], [6.49, 1.7, 7.16]], "In": [[5.0, 7.05, 9.87], [2.36, 0.82, 6.66], [8.03, 7.61, 0.31], [3.1, 4.88, 1.55], [4.19, 2.35, 9.61], [2.57, 8.97, 4.38], [4.88, 9.56, 7.83], [9.22, 2.06, 1.06], [0.25, 9.57, 1.2], [1.6, 7.0, 9.8], [4.71, 3.08, 4.74], [10.55, 0.5, 4.13]], "O": [[10.02, 2.86, 3.02], [4.54, 9.05, 9.85], [7.44, 2.63, 2.16], [1.0, 4.97, 2.7], [0.06, 3.38, 7.75], [1.96, 8.53, 0.67], [0.06, 3.37, 0.12], [7.17, 8.17, 9.01], [1.48, 5.68, 8.09], [6.14, 5.3, 9.8], [0.66, 0.66, 7.82], [1.79, 1.59, 3.17], [3.99, 0.4, 0.92], [4.37, 7.47, 7.88], [6.67, 10.41, 3.26], [4.68, 1.79, 3.02], [7.27, 10.48, 0.62], [4.58, 8.92, 3.62], [8.98, 5.47, 8.62], [3.72, 10.05, 5.86], [3.09, 2.59, 5.99], [3.29, 5.96, 10.38], [0.39, 7.01, 4.0], [8.44, 5.2, 3.46], [8.97, 9.66, 7.58], [9.12, 4.44, 5.83], [4.25, 4.84, 6.4], [6.13, 8.81, 6.21], [0.02, 6.26, 0.41], [2.97, 7.13, 5.32], [6.64, 3.89, 4.88], [5.71, 1.23, 5.6], [8.67, 1.63, 5.1], [5.72, 2.48, 0.35], [9.5, 0.28, 2.18], [0.86, 9.46, 5.82], [1.35, 0.66, 0.07], [5.83, 6.48, 4.46], [9.39, 1.19, 9.77], [8.05, 3.55, 10.18], [1.64, 8.81, 8.69], [3.55, 0.53, 8.55], [3.09, 4.18, 3.74], [6.51, 0.27, 8.33], [9.0, 8.04, 2.19], [8.01, 2.67, 7.51], [3.13, 6.72, 2.65], [6.83, 5.97, 6.96], [10.11, 7.45, 7.0], [8.34, 7.3, 5.25], [9.48, 8.99, 10.27], [6.07, 7.62, 1.11], [2.42, 2.96, 8.7], [9.13, 9.62, 4.55], [0.59, 2.01, 5.46], [5.55, 3.06, 8.08], [8.33, 5.61, 0.99], [3.01, 3.02, 0.74], [1.12, 9.64, 3.14], [5.27, 5.1, 2.02], [1.25, 4.8, 5.57]], "Sn": [[7.86, 7.96, 7.1], [7.18, 4.34, 8.35], [5.91, 0.9, 1.66], [4.79, 6.72, 6.16], [8.26, 3.18, 3.94], [1.21, 3.3, 3.98], [10.37, 5.41, 7.08], [8.13, 10.29, 9.39], [6.65, 4.23, 0.89], [9.93, 6.16, 2.45], [2.81, 9.95, 10.13], [0.62, 2.05, 9.3], [5.07, 7.13, 2.73], [2.54, 4.18, 7.13]]}}, "density": {"method": "The volume that VASP's r²SCAN+rVV10 gave after the learned potential's quench.", "known_error": "It was 4% from the measured density (root mean square) in 45 oxide glasses and dense films.", "g_per_cm3": 6.54}, "thermal_conductivity": {"method": "Calculated by the harmonic theory of Allen and Feldman, in r²SCAN+rVV10 without spin, by our plane-wave PAW DFT code. That relaxed the cell's atoms again at its volume, to 0.003 eV/Å, and found its force constants by perturbation theory, at 500 eV and Γ. They were interpolated to 4×4×4 wavevectors, with the long-ranged forces of the Born charges. A mode's diffusivity sums its couplings to the others by the heat flux, and we gave that sum's delta function a Gaussian's standard deviation of 1.1 meV, which is four spacings of the lower half of the modes. The modes have Bose–Einstein statistics, and the structure is frozen at every temperature. Anharmonicity, the long free paths of sound waves, any electrons' heat and a film's interfaces are left out.", "known_error": "It usually reads low, and it failed its check on films. For about 55 bulk oxide glasses at room temperature, it gave a median 0.8 of the measured value, and 0.65 to 1.1 for eight in ten. About a quarter of those were measured as diffusivities, which we multiplied by our own heat capacities. For 19 oxide and nitride films the median was 0.8 too, but that range was 0.5 to 1.6, and it predicted the changes between one laboratory's films no better than assuming none. In–Zn and In–Ga–Zn oxides read 0.45 to 0.75, and no oxide of Hf or Zr could be checked. Other temperatures are nearly unchecked, and the cold values can be much lower still, as Si₃N₄'s was at 100 K.", "at_300_k_w_per_m_k": 0.805, "along_x_y_and_z_at_300_k_w_per_m_k": [0.809, 0.784, 0.821], "by_temperature_w_per_m_k": {"100 K": 0.428, "150 K": 0.576, "200 K": 0.68, "250 K": 0.753, "300 K": 0.805, "400 K": 0.867, "500 K": 0.902, "600 K": 0.922}}, "dielectric_response": {"method": "Perturbation theory in r²SCAN+rVV10 by our DFT code, on a shifted 2×2×2 mesh, with the ions' part from the harmonic modes at Γ. One soft mode can dominate that part in a cell.", "known_error": "These weren't themselves checked against measurements. In 356 oxide cells both constants were a median 2% above those of a method in VASP, whose static constant erred by about 25% against measured oxides. That one was 1.6 to 1.8 times too high for five of nine films with much La or Zr, and only 0.4 to 0.6 of the four highest measured constants, those of Nb₂O₅, SrTa₂O₆, LaLuO₃ and a bismuth borate.", "electronic_dielectric_constant": 4.28, "static_dielectric_constant": 16.0, "mean_born_charges_e": {"Ga": 3.06, "In": 3.35, "O": -2.09, "Sn": 4.07}}, "run_times": ["r²SCAN+rVV10 relaxation, perturbation theory with a field and Allen–Feldman sums in our DFT code (97 atoms): 487 s on 16 vCPUs (AMD EPYC)."]}